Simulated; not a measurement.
{"formula": "Eu3Ga5", "space_group": "Cmcm", "property": "plasma frequency and Fermi velocity", "method": {"name": "r²SCAN", "program": "The DFT code and BoltzTraP2 26.3.1", "known_error": "In our tests on 28 metals, its plasma frequencies missed the measured ones by 13% in the median and were mostly too high, most of all in the magnets Fe and FeSn, at 1.7 and 2.6 times the measured."}, "notes": ["BoltzTraP2 interpolated the bands from 2403 irreducible k-points. The sums over the Fermi surface are at 300 K, without spin–orbit coupling. The plasma frequency is Drude's, unscreened. All electrons are taken to have one mean free path λ, which isn't calculated. Correlations that make electrons heavier are left out.", "These are the figures of the magnetic order that is given, and can change much with that order.", "The remaining notes are on the crystal's structure and ground state.", "A measured crystal that otherwise matches it is reported with a distortion to a lower symmetry, which the calculated one lacks.", "r²SCAN puts Eu's filled 4f levels too high, which narrows the gap of a compound of divalent Eu or closes it, and its volume can be 5% too small.", "r²SCAN can choose the wrong magnetic order in a metal."], "values": {"plasma_frequency_eV": 1.76, "rms_fermi_velocity_1e5_m_per_s": 2.3, "resistivity_times_mean_free_path_1e-16_ohm_m2": 39.3, "lowest_plasma_frequency_eV": 1.15, "highest_plasma_frequency_eV": 2.4, "resistivity_times_mean_free_path_along_best_axis_1e-16_ohm_m2": 21.7, "resistivity_times_mean_free_path_along_worst_axis_1e-16_ohm_m2": 93.5}, "structure": {"cell": {"a": 4.549, "b": 10.853, "c": 15.083}, "sites": [["Eu", "4c", 0, 0.1217, 0.25], ["Eu", "8f", 0, 0.4085, 0.1096], ["Ga", "4c", 0, 0.8262, 0.25], ["Ga", "8f", 0, 0.1162, 0.0328], ["Ga", "8f", 0, 0.2944, 0.5976]], "relaxed_in": "r²SCAN", "starting_structure": "a measured one from the Crystallography Open Database"}, "ground_state": {"method": "r²SCAN", "program": "dft", "energy_above_hull_meV_per_atom": 0, "magnetic_order": "antiferromagnetic"}, "notes_on_the_results": {"notes": ["The plasma frequency is 2.40 eV along a, 1.48 along c and 1.15 along b, with a root mean square of 1.76. On their own k-mesh, these sums have 0.52 states per eV and atom at the Fermi level.", "The resistivity times λ is 21.7 × 10⁻¹⁶ Ω m² along a, 51.0 along c and 93.5 along b, with a harmonic mean of 39.3.", "The remaining notes are on the crystal's structure and ground state.", "The crystal's relaxation began in space group Amm2 with 16 atoms in the primitive cell, and ended within 0.03 Å of the higher symmetry of space group Cmcm."]}, "run_times": {"this_property": ["r²SCAN single point with band energies, 28 runs (32 atoms, 144 k-points, spin-polarised): from 99 s (bands at 30 k-points) to 7.0 min (bands at 267 k-points) on 16 vCPUs (AMD EPYC), summing to 2.4 h.", "BoltzTraP2, band interpolation and Boltzmann transport, 6 runs (32 atoms): from 6 s (96 bands, 144 irreducible k-points) to 74 s (96 bands, 2,403 irreducible k-points) on 4 vCPUs, summing to 2.2 min.", "Together these used 39 vCPU-hours."]}}